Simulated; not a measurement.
{"film": "amorphous In–Ga oxide (In:Ga = 1:2)", "defect": "one added F", "series": "Added F atoms in amorphous In–Ga oxide (In:Ga = 1:2), from site to site", "method": "Plane-wave PAW DFT in our DFT code, at the one k-point (¼, ¼, ¼) and at the film's own fixed lattice. r²SCAN found the structures, with the middle of a smooth cutoff at 330 eV in the searches and then at 540 eV. HSE06, DD-PBE0 and HISS are single points at those structures, at 510 eV. DD-PBE0 has 1/ε∞ = 0.284 of exact exchange, by the film's calculated ε∞, and HISS is a double range-separated hybrid. An even number of electrons was relaxed without spin, and then tested for a lower magnetic state in r²SCAN, but not in the hybrids. \"HSE06, relaxed\" is no single point, but has each structure converged again in HSE06. At each charge DFT relaxed starting structures about the site. Where a first round of those gave a form of the wanted sort, with an even number of electrons, a learned potential proposed more. The lowest form of that sort was taken, which needn't be the lowest in the cell. Where hops were searched, it then settled, step by step, into any lower minimum that it reaches with its charge kept, either over less than 0.2 eV or, if that minimum is no hop away, by a way no higher than its lowest hop. The film wasn't annealed about it. Only the ion F⁻ was searched, between the film's atoms or in the place of an O that it pushes out. The first starts lay within about 3.5 Å of the chosen O, and were followed wherever they relaxed to. A formation energy has the Fermi level at the same method's conduction edge, counts F from ½F₂ at rest, and has Kumagai and Oba's correction for a charge's images. The edges are from a 2×2×2 mesh through Γ. Electrons that spread over more than a quarter of the atoms are the band's, and give no value. Atoms' charges and spins, lengths and harmonic wavenumbers are r²SCAN's, the last with all but the defect's own atoms held. A free energy adds the ideal gases, those atoms' modes and an O₂'s spin states, less the chosen O's three modes for each O of the film that those atoms include or replace, and no other change in the film's vibrations or edges. To see whether the glass itself had relaxed, each of r²SCAN's forms was undone and relaxed, which can miss a gain. A form one hop away wasn't, and may include one. It's the end of a hop that was recorded, and others may end lower. In, Ga and Zn count as bonded to O, F or N within 2.65, 2.35 and 2.5 Å, and to Cl within 0.35 more. Two anions are bonded within 2.1 Å, or 2.3 with Cl. A metal's count of O leaves out an added O₂. Its bond to O is broken or made if it passes that length by 0.15 Å on both sides. Coordinates are in Å from the middle of the defect's anions, or from the O that has most of a lone hole, as are a form's distances to the chosen site and to other forms. The film's change leaves out any atom that is added or taken out, with its bonds.", "film's_making": "The film is modelled by 8 cubic, periodic and stoichiometric cells of 180 atoms, with no surface and no hydrogen of their own. A learned potential cooled each from a melt, at 10 K/ps from 1,900 to 700 K, at no pressure. r²SCAN relaxed the cells to zero pressure, though a cube keeps a shear stress of about 1 GPa, and aged them: it put a vacancy (neutral, and +2) or a proton at each O, or a hydride beside each metal atom, relaxed, undid that and relaxed again, and kept any form that was over 0.04 eV lower with no O–O or metal–metal bond. A wider search can still find lower ones. A sputtered or ALD film isn't made so, and its structure may differ.", "known_errors": "At 30 sites of ten such defects in three compositions, r²SCAN's search was repeated with up to twice the starts and other random shakes. Of their 55 forms, 51 kept their energy within 0.05 eV. The other four differed by 0.3 to 0.5 eV (20 to 35% of r²SCAN's mean gap), two each way, so a search can miss a lower form. In cells four times as large, relaxed again in r²SCAN at the lower cutoff and with no new search, 55 formation energies moved by 0.13 eV, and 39 levels by 0.12 (root mean squares; both about 9% of that gap). Those of charged added O, of two holes and of two trapped electrons moved by up to 0.5. At the same structures, 16 r²SCAN levels differed in VASP by 0.04 eV, and 47 formation energies by 0.08 (root mean squares; 3 and 6% of that gap).", "lab_check": "No energy or level of this defect in an amorphous film was compared with a measurement, so those and their trends with composition are unchecked. In crystals, the enthalpies of making ZnF₂ and GaF₃ from their metals' oxides and F₂, with O₂ given off, were compared with measured ones, at 298 K and with r²SCAN's harmonic modes. HSE06's were 2.5% off (0.05 eV for each F; a root mean square), within our bar of 0.2 eV, r²SCAN's and DD-PBE0's 3%, and HISS's 6%. HSE06's gap of amorphous InGaZnO₄ is 21% under measured ones, and DD-PBE0's and HISS's are 8 to 9% over.", "cell": {"atoms": "In24 Ga48 O108", "side_Å": 13.02, "film's_density_g/cm³": 5.82}, "site": "cell 1, site 165, an O that was chosen at random, apart from its cell's others", "cell's_gap_eV": {"r²SCAN": 1.71, "HSE06": 2.76, "DD-PBE0": 3.79, "HISS": 3.72, "HSE06, relaxed": 2.85}, "calculated_static_permittivity_in_the_correction": 12.8, "charges": [{"charge": "−1", "starting_structures": "45", "it_is": "a fluoride ion", "its_anions": [{"atom": "F", "its_metals_(and_how_many_O_each_has)": "Ga at 1.95 Å (4 O), In at 2.11 Å (5 O)", "Bader_charge_e": -0.79}], "from_the_chosen_site_Å": 5.32, "film's_change": {"furthest_move": "Ga by 0.27 Å"}, "atoms_within_3.5_Å_xyz": "F 0.00 0.00 0.00; Ga 1.09 -1.29 0.97; In -0.60 1.61 -1.21; O 2.59 -0.66 -0.03; O 0.01 -2.66 0.35; O 0.70 -0.40 2.58; O -1.18 2.36 0.95; O -2.64 0.95 -0.86; O 1.53 1.84 -1.75; O -0.29 -1.86 -2.38; Ga -2.72 1.37 0.89; Ga 2.74 0.25 -1.71; O -2.56 -0.08 2.04; O -0.55 1.00 -3.18", "its_own_atoms'_wavenumbers_cm⁻¹": [469, 193, 190], "formation_energy_eV": {"r²SCAN": -3.62, "HSE06": -3.63, "DD-PBE0": -4.12, "HISS": -4.33, "HSE06, relaxed": -3.66}, "of_which_the_images'_correction_in_r²SCAN_eV": 0.12, "to_add_for_a_free_energy_eV": {"against": "1 bar of F₂", "100 °C": 0.32, "250 °C": 0.44}}], "note_on_the_runs": "A run of rough relaxations has up to four, with the time of all and the steps of the longest.", "run_times": ["rough r²SCAN relaxations of a search, in our DFT code, 13 runs (180 to 181 atoms): 88 to 1,898 s each on 4 vCPUs (AMD EPYC, Intel Xeon).", "relaxations with a learned potential, and not DFT (181 atoms): 8 s on one shared H100.", "r²SCAN relaxation and single point, in our DFT code (181 atoms): 407 s on 8 vCPUs (Intel Xeon).", "single points in HSE06, DD-PBE0, HISS, with the search for lower states, in our DFT code (181 atoms): 42 s on one H100.", "HSE06 relaxation and single point, in our DFT code (181 atoms): 29 s on one H100.", "r²SCAN force constants by finite differences, in our DFT code, 2 runs (180 to 181 atoms): 208 to 294 s each on 8 vCPUs (AMD EPYC).", "the molecule F₂ in each method, with its modes, in our DFT code (2 atoms): 392 s on 8 vCPUs (Intel Xeon).", "rough r²SCAN relaxations of a search, in our DFT code (180 atoms): 9 s on one H200.", "r²SCAN relaxation and single point, in our DFT code (180 atoms): 16 s on one H200.", "single points in HSE06, DD-PBE0, HISS, with the search for lower states, in our DFT code (180 atoms): 53 s on one H200.", "HSE06 relaxation and single point, in our DFT code (180 atoms): 28 s on one H200.", "single points in r²SCAN, HSE06, DD-PBE0, HISS, with the search for lower states, in our DFT code (180 atoms): 131 s on one H200.", "single points in HSE06, with the search for lower states, in our DFT code (180 atoms): 37 s on one H200."]}